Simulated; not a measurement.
{"formula": "Pd7ZnSb2Te2", "space_group": "I4/mmm", "property": "Mössbauer parameters", "of": {"nucleus": "121Sb"}, "method": {"name": "r²SCAN", "program": "dft", "known_error": "In our tests its isomer shifts missed 16 measured ones by 0.5 mm/s on average, and its quadrupole couplings missed 83 measured ones of various elements, three of them Sb's, by 10% in the median."}, "notes": ["The parameters are for atoms at rest. Velocities are for the γ ray of 37.13 keV. The coupling is eQVzz, for the ground level's tabulated quadrupole moment Q of −543 mb (Stone, IAEA, INDC(NDS)-0833, 2021).", "The isomer shift is against InSb, from the density at the nucleus by a straight line that is fitted to the measured shifts of 16 sites. In our tests that line put InSb itself at +0.47 mm/s, and not at zero. How well it ranks similar crystals hasn't been tested.", "Spin–orbit coupling is left out, which can move the gradients at and beside Sb and Te. In our tests it moved some heavy elements' by next to nothing, and Bi's in Bi₂Se₃ by over half."], "structure": {"cell": {"a": 3.966, "c": 30.572}, "sites": [["Pd", "2a", 0, 0, 0], ["Pd", "4e", 0, 0, 0.203], ["Pd", "8g", 0, 0.5, 0.0621], ["Zn", "2b", 0, 0, 0.5], ["Sb", "4e", 0, 0, 0.1176], ["Te", "4e", 0, 0, 0.2914]], "relaxed_in": "r²SCAN", "starting_structure": "a calculated one from the Alexandria database"}, "values": {"sites": {"Sb": {"isomer_shift_mm_per_s": -0.31, "quadrupole_coupling_mm_per_s": 8.43, "Vzz_1e21_V_per_m2": -19.2, "asymmetry": 0, "Vzz_axis": "along c (towards a neighbouring Pd)"}}}, "ground_state": {"method": "r²SCAN", "program": "dft", "energy_above_hull_meV_per_atom": 95, "magnetic_order": "none"}, "notes_on_the_results": {"notes": ["By Löwdin's projections, Sb's valence shell holds 1.67 s and 3.21 p electrons, of which the p orbital along the axis of Vzz holds 1.18 electrons, and the two across it 1.01 each on average. These counts move charge from anions to cations, so they compare only between sites with like neighbours, and to about 0.03 electron. In our tests an imbalance of under 0.2 electron followed the gradient poorly. In a few test crystals an s electron was worth about −19 mm/s of shift, and a p electron +1."]}, "run_times": {"this_property": ["r²SCAN single point with electric field gradients (12 atoms, 1,024 k-points): 15 s on 16 vCPUs (Intel Xeon).", "r²SCAN single point with electric field gradients (12 atoms, 400 k-points): 34 s on 4 vCPUs (Intel Xeon).", "r²SCAN single point (12 atoms, 400 k-points): 53 s on 4 vCPUs (Intel Xeon).", "Together these used 9.8 vCPU-minutes."]}}